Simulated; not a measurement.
{"formula": "Mg2Ir2Ge", "space_group": "P4/mbm", "property": "Mössbauer parameters", "of": {"nucleus": "193Ir"}, "method": {"name": "r²SCAN", "program": "dft", "known_error": "These runs use's own PAW data, which differ from the ground state's."}, "notes": ["Spin–orbit coupling is left out, which can move the gradients at and beside Ir. In our tests it moved some heavy elements' by next to nothing, and Bi's in Bi₂Se₃ by over half."], "caution": "The crystal's structure or ground state is in some doubt; see the notes after the results.", "values": {"sites": {"Ir": {"isomer_shift_mm_per_s": -0.06, "quadrupole_splitting_mm_per_s": -2.08, "Vzz_1e21_V_per_m2": -13.5, "asymmetry": 0.04, "Vzz_axis": "along c"}}}, "structure": {"cell": {"a": 6.248, "c": 4.313}, "sites": [["Mg", "4g", 0.1633, 0.6633, 0], ["Ir", "4h", 0.3548, 0.8548, 0.5], ["Ge", "2b", 0, 0, 0.5]], "relaxed_in": "r²SCAN", "starting_structure": "a calculated one from the Open Quantum Materials Database"}, "ground_state": {"method": "r²SCAN", "program": "dft", "energy_above_hull_meV_per_atom": 42, "magnetic_order": "none"}, "notes_on_the_results": {"notes": ["The parameters are for atoms at rest. Velocities are for the γ ray of 73 keV. The splitting has the sign of eQVzz, for the ground level's tabulated quadrupole moment Q of +751 mb (Stone, IAEA, INDC(NDS)-0833, 2021).", "By Löwdin's projections in the DFT code, Ir's d orbitals hold 8.40 electrons, and dxy + dx²−y² − (dxz + dyz)/2 − dz² is −0.38, with z along the axis of Vzz. These counts move charge from anions to cations, so they compare only between sites with like neighbours, and to about 0.03 electron. A positive imbalance makes Vzz more positive, but uneven p orbitals, which aren't counted, often outweigh it.", "The isomer shift is against Ir metal, from the density at the nucleus by a straight line that is fitted to the measured shifts of 7 sites. So few sites make the known error itself unsure, and five of them are complex ions, which we calculated in salts of our own choice.", "The remaining notes are on the crystal's structure and ground state.", "Another structure of this formula, one from OQMD in space group Immm, lies 32 meV per atom below the crystal."]}, "run_times": {"this_property": ["r²SCAN single point with electric field gradients (10 atoms, 2,420 k-points): 2.3 min on 4 vCPUs (Intel Xeon).", "r²SCAN single point with electric field gradients on a coarser k-mesh as a check (10 atoms, 1,152 k-points): 47 s on 4 vCPUs (Intel Xeon).", "r²SCAN single point (10 atoms, 504 k-points): 29 s on 4 vCPUs (Intel Xeon).", "Together these used 14 vCPU-minutes."]}}